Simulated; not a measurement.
{"formula": "Cs3AuSn4", "space_group": "Pmmn", "property": "relaxed structure and formation energy", "method": {"name": "r²SCAN", "program": "dft", "known_error": "On alloys and other crystals with few anions or none in our tests, it missed measured formation enthalpies by 0.05 eV per atom and volumes by 1.5% on average. Its competing phases and elements may have used any of our builds. Put on one zero, their energies agreed within 0.13 meV per atom in nine of ten, but about one magnetic run in fifty ended in another state."}, "notes": ["A learned potential took the relaxation's first steps, and DFT finished it. No distortion of lower symmetry was looked for, except any that an order of spins or orbitals brings, so the crystal may be unstable against one.", "The values with spin–orbit coupling rest on a further run, with no atom moved. All the others leave it out.", "The hull is built from a list of measured and predicted phases of these elements, in the same method. Most of those were relaxed by a learned potential and then loosely by DFT, which in a few left the potential's cell as it was.", "In our tests the cohesive energies of 22 transition metals missed by 0.4 eV per atom on average, and a compound carries its elements' errors in proportion.", "A label such as Cs1 counts that element's sites, in the structure's order.", "The formation energy is relative to bcc Cs, fcc Au and grey Sn.", "Our list of phases has no other structure of this formula, so none was compared.", "In an intermetallic compound, boride, carbide or silicide of a transition metal, the gap in r²SCAN can be too wide as well as too narrow."], "values": {"formation_energy_eV_per_atom": -0.426, "energy_above_hull_meV_per_atom": 0, "cohesive_energy_eV_per_atom": 2.74, "band_gap_eV": 0.88, "gap_is_direct": false, "least_direct_gap_eV": 1.03, "density_g_per_cm3": 5.07, "volume_Å3_per_atom": 43.86, "magnetic_order": "none", "formation_energy_with_spin_orbit_eV_per_atom": -0.425, "band_gap_with_spin_orbit_eV": 0.84, "least_direct_gap_with_spin_orbit_eV": 0.93, "dimensions_of_bonding": 3, "is_polar": false, "nearest_neighbours_Å": {"Au–Sn": 2.8, "Cs–Au": 3.75}, "neighbours": {"Cs1": "2 Au at 3.90 Å, 8 Sn (2 at 3.95, 2 at 4.07 and 4 at 4.34 Å) and 2 Cs at 4.22 Å", "Cs2": "1 Au at 3.75 Å, 8 Sn at 3.92 to 4.35 Å and 3 Cs (1 at 4.22 and 2 at 4.39 Å)", "Au": "4 Sn (2 at 2.80 and 2 at 2.81 Å) and 4 Cs (2 at 3.75 and 2 at 3.90 Å)", "Sn1": "1 Au at 2.80 Å, 3 Sn (2 at 2.94 and 1 at 3.09 Å) and 6 Cs (2 at 3.92, 2 at 4.34 and 2 at 4.35 Å)", "Sn2": "1 Au at 2.81 Å, 3 Sn (2 at 2.94 and 1 at 3.09 Å) and 6 Cs at 3.95 to 4.16 Å"}, "lowest_mixture_of_other_formulas": [{"formula": "CsSn", "space_group": "P-43n", "share_of_atoms": 0.5, "formation_energy_eV_per_atom": -0.419, "structure_is_from": "the Materials Project"}, {"formula": "CsAuSn2", "space_group": "Cmcm", "share_of_atoms": 0.5, "formation_energy_eV_per_atom": -0.344, "structure_is_from": "Alexandria"}], "energy_above_that_mixture_meV_per_atom": -44}, "structure": {"origin_choice": 2, "cell": {"a": 7.584, "b": 13.907, "c": 6.654}, "sites": [["Cs", "2a", 0.25, 0.25, 0.0516], ["Cs", "4e", 0.25, 0.01, 0.6642], ["Au", "2b", 0.25, 0.75, 0.8121], ["Sn", "4e", 0.25, 0.639, 0.164], ["Sn", "4f", 0.5461, 0.25, 0.5407]], "relaxed_in": "r²SCAN", "before_relaxation": {"source": "a calculated one from the Alexandria database", "space_group": "Pmmn", "origin_choice": 2, "cell": {"a": 7.523, "b": 14.01, "c": 6.734}, "sites": [["Cs", "2a", 0.25, 0.25, 0.0536], ["Cs", "4e", 0.25, 0.0079, 0.667], ["Au", "2b", 0.25, 0.75, 0.8109], ["Sn", "4e", 0.25, 0.6382, 0.1639], ["Sn", "4f", 0.5413, 0.25, 0.5432]]}}, "notes_on_the_results": {"notes": ["No moments survive from a start with parallel spins.", "The band gap is indirect, from the zone-boundary point k = (0.5, 0.5, 0.5) to the zone-boundary point k = (0.5, 0.5, 0). The least direct gap lies at a point near k = (0.36, 0.45, 0). Here k is in the reciprocal axes of the conventional cell."]}, "run_times": {"relaxation_and_ground_state": ["The learned potential PET-MAD, first guess at the structure, which DFT may not use (16 atoms): 15 s on 4 vCPUs (AMD EPYC).", "r²SCAN single point, 2 runs (16 atoms, 18 k-points): 20 s and 45 s (spin-polarised) on 4 vCPUs (Intel Xeon).", "r²SCAN relaxation, 2 runs (16 atoms): 17 s (72 k-points, 4 steps) and 23 s (18 k-points, 6 steps) on 16 vCPUs (Intel Xeon).", "r²SCAN single point with band energies, 3 runs (16 atoms, 36 k-points): from 14 s (bands at 17 k-points) to 33 s (bands at 74 k-points) on 16 vCPUs (Intel Xeon), summing to 71 s.", "r²SCAN+SOC single point with band energies (16 atoms, 18 k-points, bands at 13 k-points): 24 s on 16 vCPUs (Intel Xeon).", "Together these used 41 vCPU-minutes."]}}